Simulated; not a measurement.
{"formula": "LuAgTe2", "space_group": "P-42_1m", "property": "relaxed structure and formation energy", "method": {"name": "r²SCAN+rVV10", "program": "our DFT code"}, "notes": ["A learned potential took the relaxation's first steps, and DFT finished it. No distortion of lower symmetry was looked for, except any that an order of spins or orbitals brings, so the crystal may be unstable against one.", "The values with spin–orbit coupling rest on a further run, with no atom moved. All the others leave it out. In our tests on six compounds, our DFT code and VASP differed by 0.01 eV per atom on average in the coupling's effect on the formation energy.", "The hull is built from a list of measured and predicted phases of these elements, in the same method. Most of those were relaxed by a learned potential and then loosely by DFT, which in a few left the potential's cell as it was.", "In our tests the cohesive energies of 22 transition metals missed by 0.4 eV per atom on average, and a compound carries its elements' errors in proportion.", "The formation energy is relative to fcc Ag, hcp Lu (ferromagnetic in r²SCAN+rVV10, unlike the real metal; the moments lower that metal by about 25 meV per Lu atom) and trigonal Te.", "r²SCAN+rVV10 puts Cu's and Ag's filled d levels too high, so such a compound's gap is typically 0.6 to 1.1 eV too narrow, and can close."], "values": {"formation_energy_eV_per_atom": -0.995, "energy_above_hull_meV_per_atom": 5, "cohesive_energy_eV_per_atom": 4.19, "band_gap_eV": 1.04, "gap_is_direct": false, "least_direct_gap_eV": 1.09, "density_g_per_cm3": 7.96, "volume_Å3_per_atom": 28.06, "magnetic_order": "none", "formation_energy_with_spin_orbit_eV_per_atom": -0.984, "band_gap_with_spin_orbit_eV": 0.96, "least_direct_gap_with_spin_orbit_eV": 1.0, "dimensions_of_bonding": 3, "is_polar": false, "nearest_neighbours_Å": {"Ag–Te": 2.85, "Lu–Te": 2.99}, "neighbours": {"Ag": "4 Te at 2.85 Å and 4 Lu at 3.63 Å [AgTe₄ tetrahedron, angles 102 to 125°]", "Lu": "6 Te (2 at 2.99, 2 at 3.00 and 2 at 3.07 Å) and 4 Ag at 3.63 Å [LuTe₆ octahedron, angles 82 to 97°]", "Te": "2 Ag at 2.85 Å and 3 Lu (1 at 2.99, 1 at 3.00 and 1 at 3.07 Å)"}, "lowest_mixture_of_other_formulas": [{"formula": "Lu2Te3", "space_group": "Fddd", "share_of_atoms": 0.625, "formation_energy_eV_per_atom": -1.55, "structure_is_from": "the Materials Project"}, {"formula": "Ag2Te", "space_group": "P2_1/c", "share_of_atoms": 0.375, "formation_energy_eV_per_atom": -0.081, "structure_is_from": "the Materials Project"}], "energy_above_that_mixture_meV_per_atom": 5}, "measured": ["Measured on AgLuTe2 (trigonal, CuScS2 type, P3m1): density 8.06 g/cm³ (X-ray)."], "structure": {"cell": {"a": 7.024, "c": 4.55}, "sites": [["Ag", "2a", 0, 0, 0], ["Lu", "2c", 0, 0.5, 0.1986], ["Te", "4e", 0.202, 0.702, 0.7099]], "relaxed_in": "r²SCAN+rVV10", "before_relaxation": {"source": "a calculated one from the Alexandria database", "space_group": "P-42_1m", "cell": {"a": 7.041, "c": 4.655}, "sites": [["Ag", "2a", 0, 0, 0], ["Lu", "2c", 0, 0.5, 0.1927], ["Te", "4e", 0.2011, 0.7011, 0.7078]]}}, "notes_on_the_results": {"notes": ["Through its 4 Te, Ag shares edges with 4 Lu, and corners with 4 Ag (Ag–Te–Ag 121°) and 4 Lu. Through its 6 Te, Lu shares edges with 4 Ag and 2 Lu, and corners with 4 Ag and 8 Lu (Lu–Te–Lu 124 to 139°).", "Another structure of this formula, one built by analogy with a form of LuAgSe₂, in space group P2_12_12_1, lies 14 meV per atom above the crystal.", "The relaxed crystal is itself among the listed phases, one built by analogy with a form of TmAgTe₂.", "No moments survive from a start with parallel spins.", "The band gap is indirect, from Γ to a point near k = (0, 0, 0.06). At their nearest, the two edges' k-points lie 0.08 Å⁻¹ apart. The least direct gap lies at a point near k = (0, 0, 0.04). Here k is in the reciprocal axes of the conventional cell."], "on_the_method": {"known_error": "On compounds with a large volume per atom in our tests, it missed measured formation enthalpies by 0.06 eV per atom and volumes by 1.7% on average. Its competing phases and elements may have used any of our builds. Put on one zero, their energies agreed within 0.13 meV per atom in nine of ten, but about one magnetic run in fifty ended in another state."}}, "run_times": {"relaxation_and_ground_state": ["The learned potential PET-MAD, first guess at the structure, which DFT may not use (8 atoms): 13 s on 4 vCPUs (AMD EPYC).", "Our DFT code, r²SCAN+rVV10 single point, 3 runs (8 atoms): from 9 s (24 k-points) to 23 s (48 k-points, spin-polarised) on 4 vCPUs (Intel Xeon), summing to 54 s.", "Our DFT code, r²SCAN+rVV10 relaxation (8 atoms, 48 k-points, 5 steps): 14 s on 4 vCPUs (Intel Xeon).", "Our DFT code, r²SCAN+rVV10 single point with band energies, 5 runs (8 atoms, 48 k-points): from 7 s (bands at 6 k-points) to 31 s (bands at 46 k-points) on 4 vCPUs (Intel Xeon), summing to 89 s.", "Our DFT code, r²SCAN+rVV10+SOC single point with band energies (8 atoms, 24 k-points, bands at 12 k-points): 47 s on 16 vCPUs (Intel Xeon).", "Together these used 24 vCPU-minutes."]}}